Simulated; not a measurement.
{"formula": "MgZn3O4", "space_group": "Pmn2_1", "property": "Seebeck coefficient against doping and temperature", "of": {"carriers": "holes"}, "method": {"name": "Boltzmann equation at a constant relaxation time, on HSE06's bands with spin–orbit coupling, as our own script fitted them to its levels and r²SCAN's", "program": "The DFT code and BoltzTraP2 26.3.1"}, "notes": ["BoltzTraP2 interpolated the bands from 113 k-points that symmetry leaves distinct, and misses further points near the edges by about 1 meV.", "Each mass is that of one parabolic band with as many holes and the same conductivity or Seebeck coefficient.", "The values without an axis are for grains of all orientations side by side.", "While one sign of carrier conducts, the coefficient depends on how the relaxation time changes with energy, and not on its length. The second set of values has scattering in proportion to the density of states, which in doped crystals missed measurements by more, nearly always falling short, and sometimes had the wrong sign.", "Doping only moves the Fermi level in the static crystal's bands, which is crude at 10²¹ per cm³. Phonon drag and polarons are left out, and whether the crystal can be so doped or so heated isn't calculated.", "The remaining notes are on the crystal's structure and ground state.", "The gap of an oxide of Zn, Cd, In or tetravalent Sn in r²SCAN is often half the real one."], "caution": "Some of these results are doubtful; see the notes after them.", "values": {"net_doping_per_cm3": [1e+18, 1e+19, 1e+20, 1e+21], "seebeck_coefficient_microvolt_per_K": {"300 K": [688, 490, 296, 127], "600 K": [782, 584, 387, 198], "900 K": [829, 630, 432, 238]}, "seebeck_coefficient_with_scattering_by_density_of_states_microvolt_per_K": {"300 K": [602, 405, 223, 87], "600 K": [721, 523, 328, 151], "900 K": [777, 579, 382, 193]}, "seebeck_coefficient_by_axis_microvolt_per_K": {"a": {"300 K": [676, 478, 287, 126], "600 K": [778, 579, 382, 194], "900 K": [823, 625, 427, 232]}, "b": {"300 K": [691, 493, 298, 124], "600 K": [778, 580, 382, 192], "900 K": [823, 625, 427, 232]}, "c": {"300 K": [700, 502, 306, 131], "600 K": [792, 594, 397, 206], "900 K": [840, 641, 443, 248]}}, "conductivity_over_relaxation_time_1e18_per_ohm_m_s": {"300 K": [0.011, 0.11, 1.1, 11], "600 K": [0.01, 0.1, 1.0, 10], "900 K": [0.0099, 0.099, 0.98, 9.7]}, "conductivity_over_relaxation_time_by_axis_1e18_per_ohm_m_s": {"a": {"300 K": [0.013, 0.13, 1.2, 12], "600 K": [0.012, 0.12, 1.2, 11], "900 K": [0.011, 0.11, 1.1, 10]}, "b": {"300 K": [0.01, 0.1, 1.0, 10], "600 K": [0.0096, 0.096, 0.96, 9.4], "900 K": [0.0089, 0.089, 0.88, 8.6]}, "c": {"300 K": [0.0095, 0.095, 0.97, 10], "600 K": [0.01, 0.1, 1.0, 10], "900 K": [0.01, 0.1, 1.0, 10]}}, "fermi_level_below_the_valence_band_top_eV": {"300 K": [-0.13, -0.07, -0.01, 0.08], "600 K": [-0.33, -0.21, -0.09, 0.05], "900 K": [-0.55, -0.37, -0.19, 0.0]}, "conductivity_mass_in_electron_masses": {"300 K": [2.6, 2.6, 2.6, 2.7], "600 K": [2.7, 2.7, 2.7, 2.7], "900 K": [2.9, 2.9, 2.9, 2.9]}, "seebeck_mass_in_electron_masses": {"300 K": [4.5, 4.5, 4.6, 4.8], "600 K": [4.7, 4.7, 4.7, 4.7], "900 K": [4.5, 4.5, 4.5, 4.4]}, "highest_power_factor_over_relaxation_time_1e10_W_per_m_K2_s": {"300 K": 17, "600 K": 40, "900 K": 55}, "doping_at_that_power_factor_per_cm3": {"300 K": 1e+21, "600 K": 1e+21, "900 K": 1e+21}, "seebeck_coefficient_at_that_power_factor_microvolt_per_K": {"300 K": 127, "600 K": 198, "900 K": 238}, "gap_of_these_bands_eV": 3.2}, "structure": {"cell": {"a": 6.486, "b": 5.617, "c": 5.187}, "sites": [["Mg", "2a", 0, 0.1659, 0], ["Zn", "2a", 0, 0.8307, 0.4997], ["Zn", "4b", 0.2499, 0.3342, 0.5], ["O", "2a", 0, 0.1657, 0.6195], ["O", "2a", 0, 0.8339, 0.1175], ["O", "4b", 0.2487, 0.3326, 0.1178]], "relaxed_in": "r²SCAN", "starting_structure": "a calculated one from the Alexandria database"}, "ground_state": {"method": "r²SCAN", "program": "dft", "energy_above_hull_meV_per_atom": 24, "magnetic_order": "none"}, "notes_on_the_results": {"notes": ["The bands are r²SCAN's, corrected by a fit to HSE06's own levels at 40 k-points. Near the edges the fit misses a point that is left out of it by about 2 meV, on average.", "The bands have a gap of 3.20 eV, against a gap of 1.94 eV in r²SCAN with spin–orbit coupling.", "Within 0.3 eV of their top, the valence bands have maxima at Γ (one valley), at Γ (one valley, 0.02 eV lower) and at Γ (one valley, 0.04 eV lower).", "The highest power factor is sought among the dopings of 10¹⁷ to 10²¹ per cm³ that give the coefficient the carriers' own sign, and leave the Fermi level within 0.5 eV of the gap. At 300, 600 and 900 K it is still rising at one of those limits."], "on_the_method": {"known_error": "In our only tests with gaps over 1 eV in r²SCAN, on three oxides and TiCoSb, whose gaps reach 2.2 eV, it fell short of all 14 measured coefficients, typically by a third."}}, "run_times": {"this_property": ["r²SCAN+SOC single point with band energies, 5 runs (16 atoms, 48 k-points): from 14 s (bands at 4 k-points) to 30 s (bands at 55 k-points) on 16 vCPUs (AMD EPYC), summing to 1.9 min.", "Gaussian-process model of a hybrid's correction to the bands, 3 runs: 1 to 2 s each on 4 vCPUs (AMD EPYC), summing to 5 s.", "HSE06+SOC single point with band energies, 2 runs (16 atoms, 24 k-points, light settings): 3.5 min (bands at 12 k-points) and 4.7 min (bands at 18 k-points) on 16 vCPUs (AMD EPYC).", "BoltzTraP2, band interpolation and Boltzmann transport (16 atoms, 22 bands, 113 irreducible k-points): 11 s on 4 vCPUs (AMD EPYC).", "BoltzTraP2, band interpolation and search for valleys (16 atoms, 22 bands, 113 irreducible k-points): 4 s on 4 vCPUs (AMD EPYC).", "Together these used 2.7 vCPU-hours."]}}